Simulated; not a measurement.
{"formula": "SnTaO3", "space_group": "C2", "property": "point defect", "of": {"defect": "S on O's site", "site": ["O", "4c", 0.1517, 0.6284, 0.3395]}, "method": {"name": "HSE06 supercell at one k-point, with the atoms held where r²SCAN left them after a search in PBEsol, and corrected for its size", "program": "VASP 6.6.1, with our DFT code for the band gap and the permittivities, and pydefect 0.10.1 for the correction", "known_error": "This sort of defect wasn't checked systematically, but donors' levels deeper than 0.1 eV were 0.3 eV from measured ones on average, and anion vacancies' 0.5 eV; those tests had no host whose gap r²SCAN closes."}, "notes": ["The values leave out spin–orbit coupling."], "caution": "Some of these results are doubtful; see the notes after them.", "structure": {"cell": {"a": 5.303, "b": 9.185, "c": 7.049, "beta": 103.35}, "sites": [["Sn", "2a", 0, 0, 0], ["Sn", "2a", 0, 0.3326, 0], ["Ta", "2b", 0, 0.1632, 0.5], ["Ta", "2b", 0, 0.5016, 0.5], ["O", "4c", 0.0486, 0.3298, 0.3336], ["O", "4c", 0.1436, 0.0267, 0.3299], ["O", "4c", 0.1517, 0.6284, 0.3395]], "relaxed_in": "r²SCAN", "starting_structure": "a calculated one from the Alexandria database"}, "values": {"stable_charges": [2, 1, 0], "transition_levels": [{"charges": "+2/+1", "above_valence_band_eV": 0.06, "below_conduction_band_eV": 0.0, "kind": "shallow donor"}, {"charges": "+1/0", "above_valence_band_eV": 0.06, "below_conduction_band_eV": 0.0, "kind": "shallow donor"}]}, "ground_state": {"method": "r²SCAN", "program": "our DFT code", "energy_above_hull_meV_per_atom": 108, "magnetic_order": "none"}, "notes_on_the_results": {"notes": ["Charges from +2 to −2 were calculated, in a supercell of 60 atoms whose images lie 9.7 Å apart. There, at one mean-value k-point, away from Γ, VASP relaxed 18 defect structures with PBEsol, and then, with r²SCAN, the best at each charge that the defect held. A relaxation stops, often at its first step in the second functional, once it is predicted to gain under 4 meV more in the first or 8 meV in the second, and that gain is counted. One that runs out of steps may have up to 50 meV left. The size correction (after Kumagai and Oba) uses a static permittivity of 34 to 53 by axis, from our DFT code's perturbation theory with r²SCAN. That functional gives this crystal next to no gap, so the permittivity is a rough one, from a coarse k-mesh that avoids the points of high symmetry. Of three sites it is on the one that is lowest at a charge of 0, by 0.73 and 0.74 eV in PBEsol. Its other charges were started only there, and on another site its levels may differ.", "VASP then ran HSE06 on two of the defect's structures and on the perfect cell, with the atoms held. Those are the states that were stable in r²SCAN or might become so, and the hybrid hasn't tested any other charge. The valence-band top is the perfect cell's highest level, moved by r²SCAN's step from its k-point to the true top, and the gap of 0.1 eV is HSE06's by our DFT code.", "As the Fermi level rises through the gap, the defect's charge goes from +2 to +1, then 0. (+2/+1) is shallow: no deeper state of its electron was found, and a hydrogen-like model with a calculated band mass of 0.11 free-electron masses binds it by under 0.01 eV. (+1/0) is shallow: no deeper state of its electron was found, and a hydrogen-like model with a calculated band mass of 0.11 free-electron masses binds it by under 0.01 eV. No negative state was found to be stable in the gap.", "Counting from the valence-band top, the study from r²SCAN's energies, in the same gap, has (+2/+1) shallow, under 0.01 eV from the conduction-band bottom by a hydrogen-like model; (+1/0) shallow, under 0.01 eV from the conduction-band bottom by a hydrogen-like model.", "At a charge of +2, it has 2 Ta at 2.52 to 2.57 Å, 1 Sn at 2.60 Å and 4 O at 2.95 to 3.06 Å, where O had 2 Ta at 1.92 to 1.96 Å and 4 O at 2.51 to 2.84 Å, and lies 0.7 Å off the site, and one Sn atom has moved 1.0 Å towards the defect's site.", "No search was made for a distortion that traps its electron on the host's atoms, and one so light is taken to stay free.", "An electron that might trap itself beside it wasn't sought. With so narrow a gap in r²SCAN the bands are far from parabolic, so the band mass is rough, and so is a shallow level's depth. Only the nearest neighbours are listed, so longer bonds may be left out.", "A shallow level's depth isn't the hybrid's own, since the model takes its mass and permittivity from the study in r²SCAN. The level (+2/+1) lies so near the valence-band top that the charge +2 may not be stable. The level (+1/0) lies so near the valence-band top that the charge +1 may not be stable.", "In r²SCAN the crystal's bands meet or nearly do, so its step to the valence-band top is rough.", "The remaining notes are on the crystal's structure and ground state.", "The ground state's bands, in r²SCAN, touch or overlap only slightly, and that functional can close a real gap."]}, "run_times": {"this_property": ["Our DFT code, r²SCAN single point (10 atoms, 75 k-points): 5 s on 4 vCPUs (AMD EPYC 9R45).", "Our DFT code, HSE06 single point with band energies, 6 runs (10 atoms, 80 k-points): from 72 s (bands at 1 k-point) to 3.9 min (bands at 10 k-points) on 16 vCPUs, summing to 16 min.", "Our DFT code, HSE06 single point (10 atoms, 80 k-points): 64 s on 16 vCPUs (AMD EPYC).", "Our DFT code, r²SCAN single point with band energies (10 atoms, 147 k-points, bands at 4 k-points): 10 s on 4 vCPUs (AMD EPYC).", "Our DFT code, r²SCAN DFPT permittivity and Born charges with their ground state (10 atoms, 45 k-points): 6.4 min on 4 vCPUs (Intel Xeon 6975P-C).", "Our DFT code, r²SCAN DFPT Γ-point phonons with their ground state (10 atoms, 45 k-points): 38 min on 4 vCPUs (Intel Xeon Platinum 8488C).", "pydefect, finite-size charge corrections, 17 runs: 2 to 4 s each on 4 vCPUs (Intel Xeon), summing to 50 s.", "Its runs, timed or not, include those on the perfect crystal, and the semilocal search for the defect's structures."]}}